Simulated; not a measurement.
{"material": "amorphous Ta₆₆Nb₁₈Zr₁₁La₅ oxide", "nominal_atomic_percent": {"La": 1.47, "Nb": 5.3, "O": 70.54, "Ta": 19.44, "Zr": 3.24}, "how_its_cells_were_made": "The learned potential PET-MAD-S 1.6 cooled 6 melts of about 99 atoms (starting temperature 4000 to 4400 K) at 87 to 97 K/ps, with its pressure corrected to DFT's, to 45% of their starting temperature, and then to 300 K in a few ps. VASP, in r²SCAN+rVV10 without spin, then relaxed each glass's atoms and volume at 0 K. Springs kept the hot anions from pairing. So fast a quench leaves more disorder than a real glass has, and the composition may really crystallise or unmix.", "cell": "Number 5 of 6. One cell's values scatter about the glass's.", "atoms_in_the_cell": {"La": 1, "Nb": 5, "O": 70, "Ta": 20, "Zr": 3}, "structure": {"method": "A learned potential's quench, last relaxed in r²SCAN+rVV10 by our DFT code.", "cubic_cell_side_angstrom": 11.153, "positions_angstrom": {"La": [[8.12, 1.85, 0.48]], "Nb": [[6.72, 2.24, 8.13], [3.62, 0.17, 8.86], [5.73, 4.08, 1.56], [8.41, 6.84, 8.45], [3.73, 2.68, 5.75]], "O": [[8.74, 10.49, 5.61], [3.6, 10.46, 10.49], [9.77, 6.53, 6.95], [9.53, 2.86, 2.01], [1.22, 4.45, 2.28], [7.35, 8.42, 8.16], [8.94, 10.55, 10.85], [1.07, 8.46, 9.11], [9.81, 5.56, 1.71], [5.08, 4.71, 10.97], [4.05, 4.75, 2.29], [7.59, 4.29, 0.68], [2.97, 9.62, 1.68], [5.74, 6.48, 9.12], [8.04, 2.01, 9.34], [0.06, 0.16, 5.76], [7.52, 6.35, 4.07], [0.75, 9.21, 4.14], [9.9, 7.98, 8.88], [10.85, 8.89, 6.63], [10.12, 4.97, 4.42], [3.92, 5.32, 5.86], [9.85, 11.0, 8.21], [2.4, 5.27, 11.14], [1.27, 3.22, 8.75], [9.67, 10.15, 3.14], [0.42, 5.43, 8.4], [3.86, 7.97, 9.84], [3.76, 3.41, 7.57], [7.3, 6.13, 6.86], [2.12, 8.49, 6.63], [2.11, 10.97, 7.83], [5.02, 7.3, 4.38], [3.38, 2.71, 3.83], [5.3, 1.19, 8.62], [1.7, 6.23, 6.53], [6.42, 6.21, 1.8], [3.9, 7.08, 0.92], [6.23, 0.93, 4.27], [7.12, 9.21, 4.06], [5.93, 9.2, 10.44], [1.39, 7.37, 1.83], [10.74, 9.1, 0.61], [0.6, 0.34, 10.2], [8.18, 4.03, 5.66], [6.67, 3.65, 3.31], [3.38, 5.58, 8.56], [10.19, 2.6, 7.35], [8.7, 1.55, 4.29], [3.28, 9.1, 4.62], [10.61, 2.97, 10.44], [5.65, 3.01, 5.98], [1.68, 1.94, 1.15], [2.66, 6.81, 3.76], [7.76, 1.53, 6.65], [5.51, 8.86, 1.9], [8.21, 8.01, 1.71], [3.46, 0.91, 6.0], [3.0, 1.78, 9.81], [0.35, 2.55, 3.77], [8.93, 4.89, 8.85], [5.8, 2.35, 1.08], [4.69, 9.96, 7.93], [9.55, 7.63, 4.64], [4.71, 7.47, 7.01], [1.89, 3.43, 5.95], [7.73, 11.08, 1.95], [2.03, 0.24, 3.78], [6.33, 3.99, 8.41], [8.21, 6.77, 10.41]], "Ta": [[10.14, 9.29, 4.92], [3.37, 7.24, 5.65], [7.69, 11.04, 3.86], [10.42, 3.83, 8.77], [2.11, 4.49, 7.48], [9.68, 0.82, 6.72], [1.28, 2.0, 10.45], [8.71, 5.88, 5.4], [8.17, 6.08, 0.96], [5.53, 8.47, 8.7], [4.34, 8.96, 0.41], [1.88, 1.89, 3.05], [2.49, 5.77, 1.86], [0.51, 7.5, 7.64], [9.11, 9.61, 1.36], [6.34, 7.69, 3.23], [3.98, 6.03, 10.31], [2.17, 8.64, 3.05], [10.56, 4.09, 2.83], [7.2, 2.69, 4.78]], "Zr": [[10.66, 9.77, 9.81], [2.02, 10.48, 5.82], [5.33, 5.36, 7.36]]}}, "density": {"method": "The volume that VASP's r²SCAN+rVV10 gave after the learned potential's quench.", "known_error": "It was 4% from the measured density (root mean square) in 45 oxide glasses and dense films.", "g_per_cm3": 6.72}, "thermal_conductivity": {"method": "Calculated by the harmonic theory of Allen and Feldman, in r²SCAN+rVV10 without spin, by our plane-wave PAW DFT code. That relaxed the cell's atoms again at its volume, to 0.003 eV/Å, and found its force constants by perturbation theory, at 500 eV and Γ. They were interpolated to 4×4×4 wavevectors, with the long-ranged forces of the Born charges. A mode's diffusivity sums its couplings to the others by the heat flux, and we gave that sum's delta function a Gaussian's standard deviation of 1.1 meV, which is four spacings of the lower half of the modes. The modes have Bose–Einstein statistics, and the structure is frozen at every temperature. Anharmonicity, the long free paths of sound waves, any electrons' heat and a film's interfaces are left out.", "known_error": "It usually reads low, and it failed its check on films. For about 55 bulk oxide glasses at room temperature, it gave a median 0.8 of the measured value, and 0.65 to 1.1 for eight in ten. About a quarter of those were measured as diffusivities, which we multiplied by our own heat capacities. For 19 oxide and nitride films the median was 0.8 too, but that range was 0.5 to 1.6, and it predicted the changes between one laboratory's films no better than assuming none. In–Zn and In–Ga–Zn oxides read 0.45 to 0.75, and no oxide of Hf or Zr could be checked. Other temperatures are nearly unchecked, and the cold values can be much lower still, as Si₃N₄'s was at 100 K.", "cautions": ["Some of these results are doubtful; see the notes after them."], "at_300_k_w_per_m_k": 0.675, "along_x_y_and_z_at_300_k_w_per_m_k": [0.641, 0.673, 0.711], "by_temperature_w_per_m_k": {"100 K": 0.358, "150 K": 0.477, "200 K": 0.563, "250 K": 0.627, "300 K": 0.675, "400 K": 0.739, "500 K": 0.776, "600 K": 0.8}, "notes_on_the_results": {"cautions": ["In this cell, some interpolated modes away from Γ are imaginary, and are left out."]}}, "dielectric_response": {"method": "Perturbation theory in r²SCAN+rVV10 by our DFT code, on a shifted 2×2×2 mesh, with the ions' part from the harmonic modes at Γ. One soft mode can dominate that part in a cell.", "known_error": "These weren't themselves checked against measurements. In 356 oxide cells both constants were a median 2% above those of a method in VASP, whose static constant erred by about 25% against measured oxides. That one was 1.6 to 1.8 times too high for five of nine films with much La or Zr, and only 0.4 to 0.6 of the four highest measured constants, those of Nb₂O₅, SrTa₂O₆, LaLuO₃ and a bismuth borate.", "electronic_dielectric_constant": 4.27, "static_dielectric_constant": 17.6, "mean_born_charges_e": {"La": 4.64, "Nb": 6.09, "O": -2.42, "Ta": 5.88, "Zr": 5.62}}, "run_times": ["r²SCAN+rVV10 relaxation, perturbation theory with a field and Allen–Feldman sums in our DFT code (99 atoms): 532 s on 16 vCPUs (AMD EPYC)."]}